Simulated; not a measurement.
{"formula": "La2Pd2Si", "space_group": "Immm", "property": "relaxed structure and formation energy", "method": {"name": "r²SCAN", "program": "dft", "known_error": "On alloys and other crystals with few anions or none in our tests, it missed measured formation enthalpies by 0.05 eV per atom and volumes by 1.5% on average. Its competing phases and elements may have used any of our builds. Put on one zero, their energies agreed within 0.13 meV per atom in nine of ten, but about one magnetic run in fifty ended in another state."}, "notes": ["A learned potential took the relaxation's first steps, and DFT finished it. No distortion of lower symmetry was looked for, except any that an order of spins or orbitals brings, so the crystal may be unstable against one.", "The hull is built from a list of measured and predicted phases of these elements, in the same method. Most of those were relaxed by a learned potential and then loosely by DFT, which in a few left the potential's cell as it was.", "In our tests the cohesive energies of 22 transition metals missed by 0.4 eV per atom on average, and a compound carries its elements' errors in proportion.", "The states at the Fermi level are averaged over about 0.1 eV.", "The formation energy is relative to double hcp La, fcc Pd (ferromagnetic in r²SCAN, unlike the real metal; the moments lower that metal by about 10 meV per Pd atom) and diamond Si.", "Our list of phases has no other structure of this formula, so none was compared."], "values": {"formation_energy_eV_per_atom": -0.872, "energy_above_hull_meV_per_atom": 62, "cohesive_energy_eV_per_atom": 5.02, "band_gap_eV": 0.0, "states_at_fermi_level_per_eV_per_atom": 0.3, "unenhanced_sommerfeld_coefficient_mJ_per_K2_per_mol_of_atoms": 0.7, "density_g_per_cm3": 7.73, "volume_Å3_per_atom": 22.3, "magnetic_order": "none", "dimensions_of_bonding": 3, "is_polar": false, "nearest_neighbours_Å": {"Pd–Si": 2.69, "La–Pd": 2.98}, "neighbours": {"La": "6 Pd (2 at 2.98 and 4 at 3.17 Å), 4 Si (2 at 3.32 and 2 at 3.45 Å) and 5 La (1 at 3.46 and 4 at 3.73 Å)", "Pd": "2 Si at 2.69 Å, 2 Pd at 2.79 and 2.89 Å and 6 La (2 at 2.98 and 4 at 3.17 Å)", "Si": "4 Pd at 2.69 Å and 8 La (4 at 3.32 and 4 at 3.45 Å) [icosahedron]"}, "lowest_mixture_of_other_formulas": [{"formula": "LaPdSi", "space_group": "P2_1/c", "share_of_atoms": 0.6, "formation_energy_eV_per_atom": -0.994, "structure_is_from": "the Materials Project"}, {"formula": "LaPd", "space_group": "Cmcm", "share_of_atoms": 0.4, "formation_energy_eV_per_atom": -0.844, "structure_is_from": "the Materials Project"}], "energy_above_that_mixture_meV_per_atom": 62}, "structure": {"cell": {"a": 4.529, "b": 5.674, "c": 8.678}, "sites": [["La", "4i", 0, 0, 0.3006], ["Pd", "4g", 0, 0.2543, 0], ["Si", "2b", 0, 0.5, 0.5]], "relaxed_in": "r²SCAN", "before_relaxation": {"source": "a calculated one from the Alexandria database", "space_group": "Immm", "cell": {"a": 4.523, "b": 5.691, "c": 8.74}, "sites": [["La", "4i", 0, 0, 0.2998], ["Pd", "4g", 0, 0.2549, 0], ["Si", "2b", 0, 0.5, 0.5]]}}, "notes_on_the_results": {"notes": ["No lower state came from starting with parallel spins.", "Its electrons could fill whole bands, but these overlap the next by at least 0.83 eV."]}, "run_times": {"relaxation_and_ground_state": ["The learned potential PET-MAD, first guess at the structure, which DFT may not use (5 atoms): 14 s on 4 vCPUs (AMD EPYC).", "r²SCAN single point, 5 runs (5 atoms): from 7 s (75 k-points, spin-polarised) to 13 s (864 k-points) on 4 vCPUs (AMD EPYC), summing to 46 s.", "r²SCAN relaxation (5 atoms, 432 k-points, 6 steps): 21 s on 4 vCPUs (AMD EPYC).", "r²SCAN single point with band energies (5 atoms, 576 k-points, bands at 322 k-points): 9 s on 16 vCPUs (AMD EPYC).", "Together these used 7.8 vCPU-minutes."]}}